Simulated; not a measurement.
{"formula": "TlMnNpS4", "space_group": "P2_1/m", "property": "Mössbauer parameters", "of": {"nucleus": "237Np"}, "method": {"name": "r²SCAN", "program": "dft", "known_error": "In our tests its isomer shifts missed 6 measured ones by 6 mm/s on average, of a range of 92."}, "notes": ["The parameters are for atoms at rest. They are calculated with harder PAW data than usual. Velocities are for the γ ray of 59.54 keV. The coupling is eQVzz, for the ground level's tabulated quadrupole moment Q of +3886 mb (Stone, IAEA, INDC(NDS)-0833, 2021).", "The isomer shift is against NpAl₂, from the density at the nucleus by a straight line that is fitted to the measured shifts of 6 sites. So few sites, of which only one is in a metal, make the known error itself unsure. The one of Np(VI) was missed by 16 mm/s when it was left out of the fit. We haven't compared this nucleus's calculated couplings with measured ones.", "Spin–orbit coupling is left out, which can move the gradients at and beside Tl and Np. In our tests it moved some heavy elements' by next to nothing, and Bi's in Bi₂Se₃ by over half.", "The gradients are those of the magnetic state, whose order, uneven filling of the orbitals or slight distortion can give a site a gradient or an asymmetry that the structure's symmetry forbids.", "The remaining notes are on the crystal's structure and ground state.", "A partly filled 5f shell has several states in r²SCAN, and a calculation can end in one that is up to 0.1 eV per atom above the lowest, with another gap and another ranking of the magnetic orders.", "The ground state's moments on neptunium are the spins alone, without the orbital moments that spin–orbit coupling brings. The real moments on neptunium, and their order, may be quite different, or they may vanish.", "r²SCAN puts the filled 5f levels of neptunium too high and the empty ones too low, which can close a gap, and then makes its magnetic order unreliable.", "r²SCAN can give a metal moments that are too large, or that the real one lacks, and can choose the wrong order."], "caution": "The crystal's structure or ground state is in some doubt; see the notes after the results.", "values": {"sites": {"Np": {"isomer_shift_mm_per_s": 7, "quadrupole_coupling_mm_per_s": null}}}, "structure": {"cell": {"a": 6.499, "b": 6.242, "c": 8.928, "beta": 109.41}, "sites": [["Tl", "2e", 0.2153, 0.25, 0.4384], ["Mn", "2e", 0.7213, 0.25, 0.8201], ["Np", "2e", 0.2641, 0.25, 0.9486], ["S", "2e", 0.9314, 0.25, 0.6655], ["S", "2e", 0.931, 0.25, 0.0763], ["S", "4f", 0.4772, 0.5085, 0.7902]], "relaxed_in": "r²SCAN", "starting_structure": "a calculated one from the Alexandria database"}, "ground_state": {"method": "r²SCAN", "program": "dft", "energy_above_hull_meV_per_atom": 99, "magnetic_order": "ferromagnetic", "kind_of_order_is_decided_in_this_method": false}, "notes_on_the_results": {"notes": ["At Np the calculation gives a quadrupole coupling eQVzz of +48.78 mm/s, from Vzz = +24.9 along b and η = 0.73, with Vzz in 10²¹ V/m².", "No quadrupole coupling is given as a value, since the f shell may be partly filled, and this calculation can't be relied on for which of its orbitals are filled.", "No hyperfine field is given, since at Np it usually comes mostly from the 5f electrons' orbital moment, which needs spin–orbit coupling.", "The remaining notes are on the crystal's structure and ground state.", "The magnetic order is undecided, since the lowest states are too close to rank with confidence.", "The ground state's bands, in r²SCAN, touch or overlap only slightly, and that functional can close a real gap."]}, "run_times": {"this_property": ["r²SCAN single point with electric field gradients, 2 runs (14 atoms, spin-polarised, 800 eV cutoff): 4.3 min (270 k-points) and 10 min (540 k-points) on 16 vCPUs (Intel Xeon)."]}}